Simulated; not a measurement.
{"formula": "GdHI2", "space_group": "P6_3/mmc", "property": "relaxed structure and formation energy", "method": {"name": "r²SCAN+rVV10", "program": "our DFT code", "known_error": "On layered crystals in our tests, it missed measured formation enthalpies by 0.08 eV per atom and volumes by 1.9% on average. Its competing phases and elements may have used any of our builds. Put on one zero, their energies agreed within 0.13 meV per atom in nine of ten, but about one magnetic run in fifty ended in another state."}, "notes": ["A learned potential took the relaxation's first steps, and DFT finished it. No distortion of lower symmetry was looked for, except any that an order of spins or orbitals brings, so the crystal may be unstable against one.", "The values with spin–orbit coupling rest on a further run, with no atom moved and the spins started along c. All the others leave it out. In our tests on six compounds, our DFT code and VASP differed by 0.01 eV per atom on average in the coupling's effect on the formation energy.", "The hull is built from a list of measured and predicted phases of these elements, in the same method. Most of those were relaxed by a learned potential and then loosely by DFT, which in a few left the potential's cell as it was.", "The formation energy leaves out zero-point energy, which matters with so much hydrogen.", "Our list of phases has no other structure of this formula, so none was compared.", "Its gap is called direct or indirect in the zone of the magnetic cell, which is 4 times as large as the crystal's primitive cell and folds its bands.", "The gap of a halide in r²SCAN+rVV10 is typically 25 to 35% too narrow, by our tests.", "With spin–orbit coupling a gap in r²SCAN+rVV10 is usually too narrow, so it needn't be nearer the real one than the gap without.", "r²SCAN+rVV10 can choose the wrong magnetic order, or give one to a crystal that really has none."], "caution": "Some of these results are doubtful; see the notes after them.", "values": {"formation_energy_eV_per_atom": -1.388, "energy_above_hull_meV_per_atom": 0, "cohesive_energy_eV_per_atom": 3.77, "band_gap_eV": 2.72, "gap_is_direct": true, "least_direct_gap_eV": 2.72, "density_g_per_cm3": 6.33, "volume_Å3_per_atom": 27.03, "magnetic_order": "antiferromagnetic", "kind_of_order_is_decided_in_this_method": true, "net_moment_μB_per_formula_unit": 0.0, "formation_energy_with_spin_orbit_eV_per_atom": -1.376, "band_gap_with_spin_orbit_eV": 2.43, "dimensions_of_bonding": 2, "is_polar": false, "nearest_neighbours_Å": {"Gd–H": 2.32, "Gd–I": 3.15}, "neighbours": {"Gd": "3 H at 2.32 Å and 6 I at 3.15 Å [GdH₃I₆ tricapped trigonal prism]", "H": "3 Gd at 2.32 Å", "I": "3 Gd at 3.15 Å"}, "lowest_mixture_of_other_formulas": [{"formula": "GdI3", "space_group": "R-3", "share_of_atoms": 0.667, "formation_energy_eV_per_atom": -1.594, "structure_is_by_analogy": true}, {"formula": "GdH3", "space_group": "P-3c1", "share_of_atoms": 0.333, "formation_energy_eV_per_atom": -0.698, "structure_is_from": "the Materials Project"}], "energy_above_that_mixture_meV_per_atom": -93}, "structure": {"cell": {"a": 4.02, "c": 15.451}, "sites": [["Gd", "2b", 0, 0, 0.25], ["H", "2c", "1/3", "2/3", 0.25], ["I", "4f", "1/3", "2/3", 0.6126]], "relaxed_in": "r²SCAN+rVV10", "before_relaxation": {"source": "a calculated one from the Open Quantum Materials Database", "space_group": "P6_3/mmc", "cell": {"a": 4.034, "c": 16.364}, "sites": [["Gd", "2b", 0, 0, 0.25], ["H", "2c", "1/3", "2/3", 0.25], ["I", "4f", "1/3", "2/3", 0.6203]]}}, "notes_on_the_results": {"notes": ["Through its 3 H and 6 I, Gd shares faces with 6 Gd.", "The strongest bonds, judged by their lengths, form layers, and the shortest contact between those is I–I at 4.18 Å.", "The formation energy is relative to ferromagnetic hcp Gd, H₂ molecules and solid I₂.", "Its band edges weren't searched for again with spin–orbit coupling, so its gap with that may be too wide."]}, "run_times": {"relaxation_and_ground_state": ["The learned potential PET-OMat, first guess at the structure, which DFT may not use (8 atoms): 11 s on 4 vCPUs (AMD EPYC).", "Our DFT code, r²SCAN+rVV10 single point, 6 runs (spin-polarised): from 8 s (8 atoms, 72 k-points) to 30 s (16 atoms, 36 k-points, light settings) on 4 vCPUs, summing to 1.7 min.", "Our DFT code, r²SCAN+rVV10 single point, 2 runs (32 atoms, 24 k-points, spin-polarised, light settings): 13 to 14 s each on 16 vCPUs (AMD EPYC).", "Our DFT code, r²SCAN+rVV10 relaxation, 2 runs (8 atoms, spin-polarised): 24 s (72 k-points, 6 steps) and 43 s (432 k-points, 4 steps) on 4 vCPUs (Intel Xeon 6975P-C).", "Our DFT code, r²SCAN+rVV10 relaxation, 3 runs (spin-polarised): from 8 s (8 atoms, 243 k-points, 4 steps) to 90 s (32 atoms, 108 k-points, 2 steps) on 16 vCPUs, summing to 2.3 min.", "Our DFT code, r²SCAN+rVV10 single point, 2 runs (spin-polarised, light settings): 9 s (8 atoms, 72 k-points) and 10 s (16 atoms, 36 k-points) on 4 vCPUs (AMD EPYC).", "Our DFT code, r²SCAN+rVV10 single point with band energies, 4 runs (32 atoms, spin-polarised): from 33 s (108 k-points, bands at 7 k-points) to 76 s (108 k-points, bands at 8 k-points) on 16 vCPUs, summing to 3.5 min.", "Our DFT code, r²SCAN+rVV10+SOC single point with band energies (32 atoms, 8 k-points, bands at 13 k-points): 23 min on 16 vCPUs (Intel Xeon).", "Together these used 7.9 vCPU-hours."]}}